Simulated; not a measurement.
{"formula": "K3Y(AsO4)2", "space_group": "P-3m1", "property": "Bader charges", "method": {"name": "r²SCAN, with Bader's analysis of the density", "program": "our DFT code", "known_error": "In our tests on over 100 crystals, our DFT code's and VASP's mean charges of an element differed by 0.01 e in the median, and by about 0.3 e at most, in perchlorates, where our DFT code's match a calculation with all the electrons."}, "notes": ["Sites are numbered by element in the order of the structure's list, and are given only where an element's atoms differ by 0.05 e or more.", "A Bader charge is not an oxidation state: in a salt it's usually smaller, and in an alloy it also counts how the atoms share the space.", "Our own script averages the atoms' charges, and gives any maximum of the density on a bond between two like atoms of a non-metal or metalloid to those atoms.", "The remaining notes are on the crystal's structure and ground state.", "The gap in r²SCAN is typically 20 to 30% too narrow, by our tests."], "values": {"mean_charges_e": {"K": 0.87, "Y": 2.31, "As": 2.82, "O": -1.32}, "charges_of_unlike_sites_e": {"O1": -1.25, "O2": -1.34}, "mean_basin_volumes_Å3": {"K": 19.2, "Y": 12.2, "As": 7.8, "O": 17.2}}, "structure": {"cell": {"a": 5.843, "c": 7.533}, "sites": [["K", "1a", 0, 0, 0], ["K", "2d", "1/3", "2/3", 0.3133], ["Y", "1b", 0, 0, 0.5], ["As", "2d", "1/3", "2/3", 0.763], ["O", "2d", "1/3", "2/3", 0.9811], ["O", "6i", 0.1778, 0.8222, 0.6756]], "relaxed_in": "r²SCAN", "starting_structure": "a calculated one, made by putting other elements into a structure from the Materials Project or the Crystallography Open Database and relaxing it with the learned potential PET-OMat"}, "ground_state": {"method": "r²SCAN", "program": "our DFT code", "energy_above_hull_meV_per_atom": 10, "magnetic_order": "none"}, "notes_on_the_results": {"notes": ["The remaining notes are on the crystal's structure and ground state.", "The crystal lies 10 meV per atom above another structure of this formula, one built by analogy with a form of K₃LaAs₂O₈, in space group P2_1/m."]}, "run_times": {"this_property": ["Our DFT code, r²SCAN single point with Bader charges (14 atoms, 240 k-points): 22 s on 4 vCPUs (Intel Xeon)."]}}